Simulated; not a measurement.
{"step": "CoCl* + H* → Co* + HCl*", "face": "CoAl(110)", "about": "Part of a network of reactions for the thermal atomic layer deposition of CoAl on itself. The slab was cut from the crystal at rev-vdW-DF2's lattice (a = 2.839 Å), and is 6.2 Å thick, with its lowest 50% of atoms held and Al and Co outermost. It's the face that NiAl and RhAl have lowest in rev-vdW-DF2, and its surface energy is 5% above that of CoAl's own lowest, (210), at the middle of the film's range of chemical potentials. In rev-vdW-DF2's tests of this slab with Cl, CO and an adatom, a finer k-mesh than the energies' moved an energy of adsorption by up to 0.02 eV (0.8%), a wider cell (where the site was the same) by 0.006 eV (0.3%), and more held layers by 0.04 eV (1.9%), where the percentages are of those energies' mean size. The clean slab has no moment in rev-vdW-DF2, but r²SCAN+rVV10 has a magnetic state that is 41 meV an atom lower, which isn't used.", "method": "Plane-wave PAW DFT in our DFT code. rev-vdW-DF2 made the structures and vibrations, from starts that learned potentials proposed, and r²SCAN+rVV10, optB88-vdW and RPBE are single points on those structures. optB88-vdW is close kin to rev-vdW-DF2, so their agreement shows little, and RPBE has no dispersion, so it binds large fragments too weakly. A star marks what is adsorbed. Each fragment is alone in its cell on a clean face, where a film that grows is crowded and rough. Energies are electronic, with no zero-point energy unless they say so. The slab is Al32Co32, with its lowest 32 atoms held, in a cell of 0.91 nm² by 22.5 Å, with a dipole correction. Its k-mesh is 2×2 shifted for structures and 3×3 shifted for energies, which are extrapolated from a Gaussian smearing of 0.2 eV. Each energy had a search for lower electronic states. rev-vdW-DF2's also tested for a magnet, and the other methods have spin only where it found one. Wavenumbers are with the slab held still, so by the reduced mass the stretch of a bond to one of its atoms is too low, by up to about half where that atom is much the lighter. Reactants and products are each at their lowest found, and apart, from runs that aren't among those timed here. Atoms count as bonded within 1.22 times the sum of their covalent radii plus 0.1 Å, and hollows of different stacking aren't told apart.", "search": "The learned potential PET-MAD began 18 scans and 40 guesses with the bonds half made, and refined the lowest, which it also tried at 24 other places. Another learned potential climbed from 32 copies of the lowest tops. DFT tried 2 of the lowest paths, and a lower one may exist. Moves between sites and conformers are taken to be faster than the step. One calculator jumped between all these structures, which is the likely cause of any warning on its trajectory's energy.", "known_errors": ["Against 15 barriers of small molecules on Ru, Rh, Ir and NiAl, derived from measurements (three are those of functionals that match molecular beams, one of them RPBE), the mean absolute error was 0.41 eV (46% of the mean size) in rev-vdW-DF2, 0.50 (55%) in r²SCAN+rVV10, 0.35 (39%) in optB88-vdW and 0.16 (18%) in RPBE. On average rev-vdW-DF2 put the 7 from the gas 0.56 eV (77%) too low, the 5 splittings on the surface 0.29 eV (31%) too low and the 3 recombinations 0.28 eV (22%) too high. In rev-vdW-DF2, 29 differences between them of over 0.2 eV (0.87 on average) were 58% off, and 86% had the right sign. So rev-vdW-DF2 missed our pass mark (0.2 eV and 25%, with differences under 50% off and 85% right in sign). RPBE met it. Trends between faces are barely tested. No measured case had a halogen, a precursor or a large ligand, or was on Mo or a silicide.", "In all 26 whole reactions that were checked against tabulated enthalpies (of metal halides, carbonyls and RuO₄), all four methods put the way from the gaseous precursor to the film too far uphill, by a mean 1.6 to 1.9 eV a molecule (47% to 57% of the mean size). Their spread doesn't show this error, and how it's shared among the steps is unknown.", "A random 162 steps were searched again on PET-MAD alone, about three times as hard and from another seed. In rev-vdW-DF2 its top was over 0.1 eV lower (about 14% of a typical barrier) in 24, and that much higher in 11. Only 10 of the lower ones were converged saddles that lead to the products, and those were at most 0.5 eV lower.", "As a test of the program alone, VASP made r²SCAN+rVV10 single points on the same structures for 1099 steps of smaller fragments without spin. Its barriers differed from our DFT code's by a mean 0.004 eV (0.6% of their mean size), and by at most 0.03."], "outcome": "In DFT a rough band between a minimum of the reactants and one of the products showed no saddle above both, so the top is the highest minimum on it.", "top_above_the_reactants_eV": {"rev-vdW-DF2": 1.93, "optB88-vdW": 1.92, "RPBE": 1.83}, "reaction_energy_eV": {"rev-vdW-DF2": 1.99, "r²SCAN+rVV10": 2.26, "optB88-vdW": 1.97, "RPBE": 1.89, "range": "0.37 eV, 18% of their mean size (0.29 eV without RPBE)", "signs": "agree"}, "rates": {"about": "By transition-state theory, at kT/h over the highest in free energy of the top and the two sides, with no tunnelling, diffusion or count of equivalent paths. Where two fragments meet, a constant is per site, and is to be multiplied by both coverages. The adsorbate's atoms vibrate harmonically on a rigid slab, with imaginary modes and those under 50 cm⁻¹ raised to that, which understates the entropy of what is loosely bound.", "°C": [200, 300, 400], "forward": {"rev-vdW-DF2_zero_point_change_to_the_top_eV": 0.0, "rev-vdW-DF2_prefactor_over_the_top_at_300_°C_per_s": "9.2e+13", "log10_rate_constant_per_s": {"rev-vdW-DF2": [-7.3, -3.4, -0.7], "r²SCAN+rVV10": [-10.2, -5.9, -2.8], "optB88-vdW": [-7.1, -3.3, -0.6], "RPBE": [-6.3, -2.6, 0.0], "range_without_RPBE": [3.1, 2.6]}}, "backward": "In every method its free energy only falls, so it's at the theory's ceiling of kT/h, about 1e13 per s."}, "in_rev-vdW-DF2": {"apart": {"CoCl*": "Co to 2 Al and 2 Co", "H*": "H to 2 Co", "Co*": "Co to 2 Al and 2 Co", "HCl*": "no bond to the slab"}, "along_the_path": {"before": {"eV_against_the_top_on_the_structures_mesh": -1.7, "parting_Co1–Cl2_Å": 2.09, "forming_Cl2–H3_Å": 4.06, "bonded": "Co to 2 Al and 2 Co; H to 1 Co"}, "top": {"eV_against_the_top_on_the_structures_mesh": 0.0, "parting_Co1–Cl2_Å": 4.96, "forming_Cl2–H3_Å": 1.33, "bonded": "Co to 2 Al and 2 Co"}, "after": {"eV_against_the_top_on_the_structures_mesh": 0.0, "parting_Co1–Cl2_Å": 4.96, "forming_Cl2–H3_Å": 1.33, "bonded": "Co to 2 Al and 2 Co"}}, "at_the_top": {"bonds_to_the_slab_Å": {"Co1–Co(s)": [2.21, 2.22], "Co1–Al(s)": [2.56, 2.58]}, "own_bonds_Å": {"Cl2–H3": 1.33}, "bader_charge_e": -0.46, "bader_charges_e": {"Co1": -0.33, "Cl2": -0.37, "H3": 0.24}, "work_function_eV": {"clean": 5.0, "with_it": 5.07}, "d_band_centre_of_the_bonded_atoms_when_clean_eV": -0.72, "moment_of_the_cell_μB": 3.98, "largest_move_of_a_slab_atom_Å": 0.08, "wavenumbers_cm-1": "9 22 60 94 148 227 259 351 2245", "structure_Å": "Co1 0.00 0.00 1.53; Cl2 4.62 -0.21 3.33; H3 4.72 -0.17 2.00; Al(s) -1.71 1.20 0.02; Al(s) 1.69 -1.19 0.02; Co(s) -0.84 -1.16 -0.16; Co(s) 0.81 1.18 -0.16"}}, "notes": ["Another path has a saddle in rev-vdW-DF2, at +0.69 eV from this top.", "In rev-vdW-DF2, r²SCAN+rVV10, optB88-vdW, RPBE the top lies below the reactants or the products, so the barrier is only the rise to the higher of those."], "doubts": ["Some of these results are doubtful; see the notes after them."], "notes_on_the_results": {"doubts": ["CoCl* has a moment, but r²SCAN+rVV10 would make the whole slab a magnet. So that method ran without spin, and its energy includes rev-vdW-DF2's change with spin, of -0.49 eV.", "CoCl* had the program's warning on its electronic state: lower energy magnetic state.", "Co* has a moment, but r²SCAN+rVV10 would make the whole slab a magnet. So that method ran without spin, and its energy includes rev-vdW-DF2's change with spin, of -0.68 eV.", "Co* has a moment in RPBE that differs from rev-vdW-DF2's by over 2 μB, so that energy may include the slab's own magnetism.", "Co* had the program's warning on its electronic state: unconfirmed state.", "The top has a moment, but r²SCAN+rVV10 would make the whole slab a magnet. So that method ran without spin, and its energy includes rev-vdW-DF2's change with spin, of -0.69 eV."]}, "run_times": ["a search for a fragment's poses with the learned potential PET-MAD (66 atoms): 96 s on 16 vCPUs (AMD EPYC).", "a search for a step's saddles with the learned potential PET-MAD (67 atoms): 1,340 s on 16 vCPUs (AMD EPYC).", "rev-vdW-DF2 search for a saddle and its ends in our DFT code, with the learned potential PET-MAD choosing the steps (67 atoms): 3,142 s on 16 vCPUs (AMD EPYC).", "rev-vdW-DF2 relaxation of a slab in our DFT code (64 atoms): 17 s on 16 vCPUs (AMD EPYC).", "rev-vdW-DF2 single point on a slab in our DFT code, with a search for lower electronic states, 4 runs (64 to 67 atoms): 11 to 565 s each on 16 vCPUs (AMD EPYC).", "r²SCAN+rVV10 single point on a slab in our DFT code, with a search for lower electronic states, 2 runs (64 to 67 atoms): 62 to 114 s each on 16 vCPUs (AMD EPYC).", "optB88-vdW single point on a slab in our DFT code, with a search for lower electronic states, 2 runs (64 to 67 atoms): 23 to 262 s each on 16 vCPUs (AMD EPYC).", "RPBE single point on a slab in our DFT code, with a search for lower electronic states, 2 runs (64 to 67 atoms): 15 to 423 s each on 16 vCPUs (AMD EPYC).", "searches for saddles and their ends with a learned potential, and not DFT (67 atoms): 33 s on one shared H100.", "rev-vdW-DF2 force constants of an adsorbate by finite differences in our DFT code (67 atoms): 331 s on 16 vCPUs (AMD EPYC)."]}